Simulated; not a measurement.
{"formula": "Cu4Au11Zn9", "space_group": "Cmmm", "property": "Bader charges", "method": {"name": "r²SCAN, with Bader's analysis of the density", "program": "our DFT code", "known_error": "In our tests on over 100 crystals, our DFT code's and VASP's mean charges of an element differed by 0.01 e in the median, and by about 0.3 e at most, in perchlorates, where our DFT code's match a calculation with all the electrons."}, "notes": ["Sites are numbered by element in the order of the structure's list, and are given only where an element's atoms differ by 0.05 e or more.", "A Bader charge is not an oxidation state: in a salt it's usually smaller, and in an alloy it also counts how the atoms share the space.", "Our own script averages the atoms' charges, and gives any maximum of the density on a bond between two like atoms of a non-metal or metalloid to those atoms.", "Electrons between the atoms, as in an electride, count as an atom's unless the density has a maximum there.", "The values leave out spin–orbit coupling."], "structure": {"cell": {"a": 13.777, "b": 17.965, "c": 2.961}, "sites": [["Cu", "8p", 0.1527, 0.0766, 0], ["Au", "2c", 0.5, 0, 0.5], ["Au", "4h", 0.2774, 0, 0.5], ["Au", "4j", 0, 0.1253, 0.5], ["Au", "4j", 0, 0.3082, 0.5], ["Au", "8q", 0.2312, 0.3282, 0.5], ["Zn", "2a", 0, 0, 0], ["Zn", "8p", 0.1175, 0.2211, 0], ["Zn", "8p", 0.1084, 0.4067, 0]], "relaxed_in": "r²SCAN", "starting_structure": "a calculated one from the Alexandria database"}, "values": {"mean_charges_e": {"Cu": 0.24, "Au": -0.56, "Zn": 0.58}, "charges_of_unlike_sites_e": {"Au1": -0.65, "Au2": -0.51, "Au3": -0.57, "Au4": -0.65, "Au5": -0.52, "Zn1": 0.43, "Zn2": 0.59, "Zn3": 0.61}, "mean_basin_volumes_Å3": {"Cu": 12.1, "Au": 19.5, "Zn": 11.5}}, "ground_state": {"method": "r²SCAN", "program": "our DFT code", "energy_above_hull_meV_per_atom": 30, "magnetic_order": "none"}, "run_times": {"this_property": ["Our DFT code, r²SCAN single point with Bader charges (24 atoms, 264 k-points): 52 s on 16 vCPUs (Intel Xeon)."]}}